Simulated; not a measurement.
{"formula": "TlHP2O6", "space_group": "P-1", "property": "relaxed structure and formation energy", "method": {"name": "r²SCAN", "program": "our DFT code", "known_error": "On layered and molecular crystals in our tests, it missed measured formation enthalpies by 0.09 eV per atom on average, and without dispersion forces made volumes 4% too large. Its competing phases and elements may have used any of our builds. Put on one zero, their energies agreed within 0.13 meV per atom in nine of ten, but about one magnetic run in fifty ended in another state."}, "notes": ["DFT took every step of the relaxation. No distortion of lower symmetry was looked for, except any that an order of spins or orbitals brings, so the crystal may be unstable against one.", "The values with spin–orbit coupling rest on a further run, with no atom moved. All the others leave it out. In our tests on six compounds, our DFT code and VASP differed by 0.01 eV per atom on average in the coupling's effect on the formation energy.", "The hull is built from a list of measured and predicted phases of these elements, in the same method. Most of those were relaxed by a learned potential and then loosely by DFT, which in a few left the potential's cell as it was.", "Without spin–orbit coupling, which lowers free atoms of Tl, Pb, Bi and Po, the cohesive energy is too high.", "A label such as P1 counts that element's sites, in the structure's order.", "The formation energy is relative to hcp Tl, H₂ molecules, black P (measured enthalpies usually start from red P or else from white P, which lies higher) and O₂ molecules.", "The gap in r²SCAN is typically 20 to 30% too narrow, by our tests.", "With spin–orbit coupling a gap in r²SCAN is usually too narrow, so it needn't be nearer the real one than the gap without."], "caution": "Some of these results are doubtful; see the notes after them.", "values": {"formation_energy_eV_per_atom": -1.939, "energy_above_hull_meV_per_atom": 0, "cohesive_energy_eV_per_atom": 4.76, "band_gap_eV": 4.82, "gap_is_direct": false, "least_direct_gap_eV": 5.09, "density_g_per_cm3": 4.0, "volume_Å3_per_atom": 15.08, "magnetic_order": "none", "formation_energy_with_spin_orbit_eV_per_atom": -1.919, "band_gap_with_spin_orbit_eV": 4.6, "least_direct_gap_with_spin_orbit_eV": 4.89, "dimensions_of_bonding": 2, "is_polar": false, "nearest_neighbours_Å": {"H–O": 1.03, "P–O": 1.47, "Tl–O": 2.7}, "neighbours": {"Tl": "6 O at 2.70 to 3.02 Å", "H": "1 O at 1.03 Å, facing 1 O at 1.46 Å (O–H···O 175°)", "P1 and P2": "4 O at 1.47 to 1.62 Å", "O1": "1 H at 1.46 Å (bonded to another atom), 1 P at 1.49 Å and 1 Tl at 2.98 Å (P–O–Tl 136°)", "O2 and O5": "2 P at 1.59 to 1.62 Å (129 to 131° apart)", "O3": "1 P at 1.49 Å and 3 Tl (1 at 2.70, 1 at 2.94 and 1 at 3.02 Å)", "O4": "1 P at 1.47 Å and 2 Tl at 2.87 and 2.88 Å", "O6": "1 H at 1.03 Å and 1 P at 1.53 Å"}, "lowest_mixture_of_other_formulas": [{"formula": "HPO3", "space_group": "Pbcm", "share_of_atoms": 0.5, "formation_energy_eV_per_atom": -1.88, "structure_is_from": "our own calculations"}, {"formula": "TlPO3", "space_group": "P-42_1c", "share_of_atoms": 0.5, "formation_energy_eV_per_atom": -1.987, "structure_is_from": "the Materials Project"}], "energy_above_that_mixture_meV_per_atom": -5}, "structure": {"cell": {"a": 4.604, "b": 7.179, "c": 10.323, "alpha": 105.5, "beta": 112.65, "gamma": 89.67}, "sites": [["Tl", "2i", 0.1689, 0.1976, 0.4181], ["H", "2i", 0.1628, 0.7125, 0.8987], ["P", "2i", 0.0415, 0.6656, 0.2387], ["P", "2i", 0.5475, 0.164, 0.865], ["O", "2i", 0.0435, 0.5394, 0.7732], ["O", "2i", 0.245, 0.2593, 0.8797], ["O", "2i", 0.1495, 0.8117, 0.3853], ["O", "2i", 0.473, -0.0212, 0.7485], ["O", "2i", 0.2976, 0.6637, 0.168], ["O", "2i", 0.2401, 0.8428, 0.9809]], "relaxed_in": "r²SCAN", "before_relaxation": {"source": "a guess, made by putting other elements into another crystal's structure, and relaxing or resizing it with learned potentials", "space_group": "P-1", "cell": {"a": 4.632, "b": 8.165, "c": 8.211, "alpha": 100.28, "beta": 100.45, "gamma": 99.66}, "sites": [["Tl", "2i", 0.2361, 0.1464, 0.3734], ["H", "2i", 0.282, 0.6811, 0.8696], ["P", "2i", 0.0736, 0.6184, 0.2613], ["P", "2i", 0.4208, 0.2329, 0.8678], ["O", "2i", 0.0586, 0.5622, 0.7439], ["O", "2i", 0.1379, 0.3161, 0.8847], ["O", "2i", 0.1509, 0.7476, 0.4221], ["O", "2i", 0.3471, 0.0748, 0.7359], ["O", "2i", 0.3627, 0.6152, 0.177], ["O", "2i", 0.4433, 0.7821, 0.9529]]}}, "notes_on_the_results": {"notes": ["The crystal's relaxation moved far from the starting structure.", "Through its 6 O, Tl shares edges with 4 Tl, and corners with 6 P. Through its 4 O, P1 shares corners with 4 Tl and 2 P (P–O–P 129 to 131°). Through its 4 O, P2 shares corners with 2 Tl and 2 P (P–O–P 129 to 131°).", "The strongest bonds, judged by their lengths, form layers, and the shortest contact between those is H–O at 1.46 Å. Between atoms other than H it is O–O at 2.49 Å.", "No moments survive from a start with parallel spins.", "The band gap is indirect, from a point near k = (−0.37, 0.04, 0.35) to a point near k = (−0.02, 0.28, 0.41). The least direct gap lies at a point near k = (0, 0.2, −0.5). Here k is in the reciprocal axes of the conventional cell."]}, "run_times": {"relaxation_and_ground_state": ["The learned potential PET-MAD, first guess at the structure, which DFT may not use (20 atoms): 23 s on 4 vCPUs (AMD EPYC).", "Our DFT code, r²SCAN single point, 2 runs (20 atoms, spin-polarised): 7 s (36 k-points) and 12 s (40 k-points) on 16 vCPUs.", "Our DFT code, r²SCAN single point (20 atoms, 24 k-points): 6 s on 4 vCPUs (AMD EPYC).", "Our DFT code, r²SCAN relaxation, 7 runs (20 atoms): from 4 s (36 k-points, 2 steps) to 25 s (24 k-points, 17 steps) on 16 vCPUs, summing to 93 s.", "Our DFT code, r²SCAN single point with band energies, 2 runs (20 atoms, 36 k-points): 13 s (bands at 67 k-points) and 16 s (bands at 130 k-points) on 16 vCPUs (Intel Xeon).", "Our DFT code, r²SCAN+SOC single point with band energies, 2 runs (20 atoms, 24 k-points): 9 s (bands at 15 k-points) and 19 s (with a search for the band edges over many further k-points) on 16 vCPUs.", "Together these used 47 vCPU-minutes."]}}